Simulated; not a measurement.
{"formula": "HfFe4Al8", "space_group": "I4/mmm", "property": "magnetocrystalline anisotropy and orbital moments", "method": {"name": "r²SCAN with spin–orbit coupling, in the projected form, by second variation, summed by tetrahedra, without the spins' canting", "program": "dft", "known_error": "On 20 ferromagnetic metals in our tests, given their measured structures and orders, it had the measured easy direction for 16 and the anisotropy constant within a factor of two for 10, but another order can reverse its sign. r²SCAN has no unique form for spins that can tilt. On 60 random magnets with small cells, in the DFT code but with smearing, older PAW data and coarser k-meshes, the spin–orbit part in its multicollinear form, which we trust less, differed from the projected form's by a median of 21%, and had the other sign for 6."}, "notes": ["With so heavy an element, second variation can be a third off a self-consistent result.", "The anisotropy is for 0 K, and includes the dipolar energy. We haven't tested the orbital moments against measurements.", "An element's sites are numbered as they come in the structure.", "The remaining notes are on the crystal's structure and ground state.", "r²SCAN can give a metal moments that are too large, or that the real one lacks, and can choose the wrong order."], "values": {"anisotropy_constant_MJ_per_m3": -0.15, "anisotropy_energy_meV_per_magnetic_atom": -0.043, "easy_plane_at_right_angles_to": "c", "direction_is_clear_of_the_k_point_error": true, "field_that_turns_it_out_of_the_plane_T": 0.94, "spin_magnetisation_T": 0.4, "orbital_moments_μB": {"spins along c": {"Hf": -0.024, "Fe": 0.05, "Al1": -0.003}, "spins along a": {"Hf": -0.034, "Fe": 0.049, "Al1": -0.001}}}, "structure": {"cell": {"a": 8.576, "c": 4.941}, "sites": [["Hf", "2a", 0, 0, 0], ["Fe", "8f", 0.25, 0.25, 0.25], ["Al", "8i", 0.3382, 0, 0], ["Al", "8j", 0.2846, 0.5, 0]], "relaxed_in": "r²SCAN", "starting_structure": "a calculated one from the Materials Project"}, "ground_state": {"method": "r²SCAN", "program": "dft", "energy_above_hull_meV_per_atom": 0, "magnetic_order": "ferromagnetic"}, "notes_on_the_results": {"notes": ["Spin–orbit coupling is added to the collinear state by second variation. In r²SCAN the spin moments within atomic spheres are Hf −0.25, Fe 1.85, Al1 −0.04, Al2 −0.05 μB.", "The spins lie in the plane at right angles to c. Along c they cost 0.043 meV per magnetic atom more, so K = −0.150 MJ/m³, to within about 0.016 from the k-points and how they are summed.", "In meV per magnetic atom, the energy along a less that along c is made of −0.073 from spin–orbit coupling in second variation with smearing, −0.001 from removing the smearing and +0.031 from the dipolar fields between the atoms (without a sample's shape). Half the change in each element's spin–orbit energy is Hf +0.025, Fe −0.099, Al +0.004. That splits what two elements cause together equally between them, and would add up to the first part if second order were exact.", "Orbital moments are means over a site's atoms, projected on orthogonalised (Löwdin) atomic orbitals, in second variation, and positive where parallel to the atom's spin.", "As a magnet it has no easy axis, and so no magnetic hardness.", "The dipolar part is summed over the spin density of the run without spin–orbit coupling. It leaves out each atom's field on itself, taking an atom to be all the points that lie nearest to it. With touching spheres as the atoms, it would be +0.030 meV per magnetic atom, in place of +0.031.", "In its projected form, r²SCAN sees the spin density only along the direction that is being tested, so a tilt of the spins away from that direction has no exchange field. Symmetry lets the spins cant when they lie along some of these directions. The projected form leaves out the energy of that canting, which can exceed the whole anisotropy, and reverse its sign.", "The finest k-mesh has 2,880 points. The directions' energies are summed on it by tetrahedra, which have no smearing but converge more slowly with the k-mesh. The density, the spin and orbital moments and the elements' shares have a Gaussian smearing of 0.1 eV. The PAW data and the cutoff, of 561 eV, are the defaults of the DFT code."]}, "run_times": {"this_property": ["r²SCAN single point (13 atoms, 360 k-points, spin-polarised): 90 s on 4 vCPUs (Intel Xeon).", "NumPy and SciPy, dipolar sum over the spin density: 22 s on 4 vCPUs (Intel Xeon).", "r²SCAN single point with force-theorem magnetic anisotropy, continued from the converged state (13 atoms, 360 k-points, 2,880-point k-mesh for the non-self-consistent bands, spin-polarised): 14 min on 4 vCPUs (Intel Xeon).", "Together these used 62 vCPU-minutes."]}}